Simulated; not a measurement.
{"formula": "Tl3Rh3NpS8", "space_group": "R-3m", "property": "electric field gradients and quadrupole couplings", "method": {"name": "r²SCAN", "program": "dft", "known_error": "In our tests on 74 crystals, none a known magnet or with a U, 83 quadrupole couplings lay typically 10% from the measured ones, but small ones can be far off, and in four salts with nearly degenerate d orbitals Fe's Mössbauer splittings were mostly 1.6 to 3 times too large."}, "notes": ["The gradients are for atoms at rest. Vzz is the tensor's principal value of largest size. A coupling is the size of eQVzz/h, for the isotope's tabulated quadrupole moment Q (Stone, IAEA, INDC(NDS)-0833, 2021). A site's number counts its element's sites in the structure's order.", "Spin–orbit coupling is left out, which can move the gradients at and beside Tl and Np. In our tests it moved some heavy elements' by next to nothing, and Bi's in Bi₂Se₃ by over half.", "We haven't compared a gradient at Tl with measurement, so the known error doesn't cover it.", "The gradients are those of the magnetic state, whose order, uneven filling of the orbitals or slight distortion can give a site a gradient or an asymmetry that the structure's symmetry forbids. Where it makes a site's atoms differ, the largest is given. An NQR line leaves out the hyperfine field of that order, which would split it.", "The remaining notes are on the crystal's structure and ground state.", "A partly filled 5f shell has several states in r²SCAN, and a calculation can end in one that is up to 0.1 eV per atom above the lowest, with another gap and another ranking of the magnetic orders.", "The ground state's moments on neptunium are the spins alone, without the orbital moments that spin–orbit coupling brings. The real moments on neptunium, and their order, may be quite different, or they may vanish.", "r²SCAN puts the filled 5f levels of neptunium too high and the empty ones too low, which can close a gap, and then makes its magnetic order unreliable.", "r²SCAN can give a metal moments that are too large, or that the real one lacks, and can choose the wrong order."], "caution": "Some of these results are doubtful; see the notes after them.", "values": {"sites": {"Tl": {"Vzz_1e21_V_per_m2": -8.98, "asymmetry": 0.41}, "Rh": {"Vzz_1e21_V_per_m2": -2.89, "asymmetry": 0.45}, "Np": {"Vzz_1e21_V_per_m2": null}, "S1": {"Vzz_1e21_V_per_m2": -2.38, "asymmetry": 0.0, "Vzz_axis": "along c", "isotope": "33S", "quadrupole_coupling_size_MHz": 3.99, "highest_NQR_line_MHz": 1.99}, "S2": {"Vzz_1e21_V_per_m2": -12.4, "asymmetry": 0.09, "Vzz_axis": "towards a neighbouring Np", "isotope": "33S", "quadrupole_coupling_size_MHz": 20.9, "highest_NQR_line_MHz": 10.4}}}, "structure": {"cell": {"a": 7.173, "c": 22.222}, "sites": [["Tl", "9d", 0.5, 0, 0.5], ["Rh", "9e", 0.5, 0, 0], ["Np", "3a", 0, 0, 0], ["S", "6c", 0, 0, 0.2797], ["S", "18h", 0.1511, 0.8489, 0.6034]], "relaxed_in": "r²SCAN", "starting_structure": "a calculated one from the Alexandria database"}, "ground_state": {"method": "r²SCAN", "program": "dft", "energy_above_hull_meV_per_atom": 63, "magnetic_order": "ferromagnetic", "kind_of_order_is_decided_in_this_method": false}, "notes_on_the_results": {"notes": ["In 10²¹ V/m², Vzz comes out as −0.49 (asymmetry 0.02) at Np. That isn't given as a value, since the f shell may be partly filled, and this calculation can't be relied on for which of its orbitals are filled.", "By Löwdin's projections, S1's p orbital along the axis of Vzz holds 1.52 electrons, and the two across it 1.48 each on average; S2's p orbital along the axis of Vzz holds 1.64 electrons, and the two across it 1.42 each on average. These counts move charge from anions to cations, so they compare only between sites with like neighbours, and to about 0.03 electron. In our tests such counts followed large changes of a gradient, but not always those of about 10%.", "At Tl and Rh, a coarser mesh of k-points may change the gradient by up to a quarter, or by 0.04 × 10²¹ V/m² where it is small.", "The remaining notes are on the crystal's structure and ground state.", "The magnetic order is undecided, since the lowest states are too close to rank with confidence.", "Spin–orbit coupling takes the ground state's density of states at the Fermi level from 0.20 to 0.32 per eV per atom."]}, "run_times": {"this_property": ["r²SCAN single point with electric field gradients, 2 runs (15 atoms, spin-polarised): 3.2 min (288 k-points) and 4.9 min (600 k-points) on 16 vCPUs (Intel Xeon).", "r²SCAN single point (15 atoms, 288 k-points, spin-polarised): 1.7 min on 16 vCPUs (Intel Xeon).", "Together these used 2.6 vCPU-hours."]}}